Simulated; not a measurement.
{"formula": "CsTi3Bi5", "space_group": "P6/mmm", "property": "relaxed structure and ground state", "method": {"name": "optB86b-vdW", "program": "VASP 6.6.1", "in_general": "The crystal is relaxed with density functional theory in VASP, a plane-wave PAW code, using optB86b-vdW, a nonlocal van der Waals functional, with spin. DFT starts from a learned potential's guess (PET-MAD or PET-OMat) where that lies near the starting structure, and from the starting structure too where the guess goes far. A few collinear magnetic orders are tried wherever a moment survives, and the relaxation keeps the starting symmetry unless such an order lowers it. All this is at 0 K, for perfectly ordered crystals, without zero-point energy, spin–orbit coupling or a Hubbard U. VASP gives the energies, forces and stresses, and our own optimiser moves the atoms and the cell, with the stress corrected for the finite cutoff."}, "values": {"volume_Å3_per_atom": 30.12, "density_g_per_cm3": 8.09, "formation_energy_eV_per_atom": -0.342, "band_gap_eV": 0.0, "magnetic_order": "none"}, "structure": {"cell": {"a": 5.781, "c": 9.365}, "sites": [["Cs", "1a", 0, 0, 0], ["Ti", "3g", 0.5, 0, 0.5], ["Bi", "1b", 0, 0, 0.5], ["Bi", "4h", "1/3", "2/3", 0.2396]], "relaxed_in": "optB86b-vdW", "starting_structure": "a calculated one from the Open Quantum Materials Database", "before_relaxation": {"space_group": "P6/mmm", "cell": {"a": 5.799, "c": 9.372}, "sites": [["Cs", "1a", 0, 0, 0], ["Ti", "3g", 0.5, 0, 0.5], ["Bi", "1b", 0, 0, 0.5], ["Bi", "4h", "1/3", "2/3", 0.2387]]}}, "notes_on_the_results": {"notes": ["Relaxed CsTi₃Bi₅: space group P6/mmm, 9 atoms in the primitive cell, 30.12 Å³ per atom, 8.09 g/cm³", "Neighbours: Cs has 14 Bi (12 at 4.02 and 2 at 4.68 Å). Ti has 4 Ti at 2.89 Å and 6 Bi (2 at 2.89 and 4 at 2.96 Å). Bi1 has 6 Ti at 2.89 Å, 12 Bi at 4.13 Å and 2 Cs at 4.68 Å. Bi2 has 3 Ti at 2.96 Å, 3 Bi at 3.34 Å and 3 Cs at 4.02 Å.", "Formation energy: −0.342 eV per atom, from bcc Cs (space group Im-3m), ω-Ti (space group P6/mmm; optB86b-vdW puts this form 11 meV per atom lower than hcp Ti) and rhombohedral Bi (space group R-3m).", "Magnetism: no moments. No lower state came from starting with parallel spins.", "Band gap (optB86b-vdW): none, so it is a metal. The density of states at the Fermi level, averaged over about 0.1 eV, is 0.64 per eV per atom."]}, "run_times": {"this_calculation": ["The learned potential PET-MAD, first guess at the structure, which DFT may not use (9 atoms): 19 s on 4 vCPUs (AMD EPYC).", "VASP, optB86b-vdW single point, 4 runs (9 atoms): from 97 s (144 k-points, light settings) to 2.8 min (144 k-points, spin-polarised, light settings) on 16 vCPUs (AMD EPYC), summing to 9.5 min.", "The learned potential PET-OMat, finite-difference Hessian to precondition DFT's relaxation, 2 runs (9 atoms): 8 to 11 s each on 4 vCPUs (Intel Xeon).", "VASP, optB86b-vdW relaxation, 2 runs (9 atoms): 6.6 min (245 k-points, 3 steps) and 6.7 min (75 k-points, 5 steps) on 16 vCPUs (AMD EPYC).", "VASP, optB86b-vdW single point with band energies (9 atoms, 245 k-points, bands at 60 k-points): 4.7 min on 16 vCPUs (AMD EPYC).", "Together these used 7.4 vCPU-hours."]}}